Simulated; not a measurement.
{"formula": "KMgPuBr6", "space_group": "P-31c", "property": "band gap", "method": {"name": "HSE06, without phonons or spin–orbit coupling", "program": "dft", "known_error": "We have no test on such magnets, and in our tests on four magnetic dioxides of actinides HSE06 missed the measured gap by 0.3 eV on average."}, "notes": ["The least direct gap is taken within one spin.", "Spin–orbit coupling, which is left out, splits a partly filled f shell, and may change this gap markedly.", "The remaining notes are on the crystal's structure and ground state.", "A partly filled 5f shell has several states in r²SCAN, and a calculation can end in one that is up to 0.1 eV per atom above the lowest, with another gap and another ranking of the magnetic orders.", "r²SCAN puts the filled 5f levels of plutonium too high and the empty ones too low, so the real gap may be much wider than r²SCAN's, as it was by 1.5 to 2 eV in our tests of three dioxides.", "r²SCAN+rVV10 can choose the wrong magnetic order, or give one to a crystal that really has none."], "caution": "The crystal's structure or ground state is in some doubt; see the notes after the results.", "values": {"band_gap_eV": 3.41, "gap_type": "indirect", "valence_top_at": "Γ", "conduction_bottom_at": "M", "least_direct_gap_eV": 3.46, "least_direct_gap_at": "Γ", "band_gap_with_spin_orbit_eV": null}, "structure": {"cell": {"a": 7.203, "c": 13.642}, "sites": [["K", "2b", 0, 0, 0], ["Mg", "2c", "1/3", "2/3", 0.25], ["Pu", "2d", "2/3", "1/3", 0.25], ["Br", "12i", 0.0208, 0.3775, 0.1348]], "relaxed_in": "r²SCAN+rVV10", "starting_structure": "a calculated one from the Alexandria database"}, "ground_state": {"method": "r²SCAN+rVV10", "program": "dft", "energy_above_hull_meV_per_atom": 45, "band_gap_eV": 1.07, "band_gap_with_spin_orbit_eV": 0.93, "magnetic_order": "ferromagnetic", "kind_of_order_is_decided_in_this_method": false}, "notes_on_the_results": {"notes": ["Both edges belong to the majority spin.", "HSE06 with spin–orbit coupling isn't set up here for magnets. The change that the coupling makes in r²SCAN+rVV10 would leave a gap of 3.27 eV, but what it does to this partly filled shell there needn't hold in HSE06.", "The remaining notes are on the crystal's structure and ground state.", "The ground state's moments on plutonium are the spins alone, without the orbital moments that spin–orbit coupling brings. The real moments on plutonium, and their order, may be quite different, or they may vanish.", "The magnetic order is undecided, since the lowest states are too close to rank with confidence.", "A distortion to a lower symmetry strains the crystal by up to 0.2% and shifts atoms by up to 0.02 Å, which is averaged out in the structure that is given."]}, "run_times": {"this_property": ["HSE06 single point with band energies, 2 runs (18 atoms, 18 k-points, bands at 4 k-points, spin-polarised): 5.3 to 46 min each on 32 vCPUs (Intel Xeon).", "PBEsol+U single point, 2 runs (18 atoms, 4 k-points, spin-polarised): 20 to 56 s each on 4 vCPUs (Intel Xeon).", "PBEsol+U search for the lowest filling of the orbitals (18 atoms, 4 k-points, spin-polarised, light settings): 4.7 min on 4 vCPUs (Intel Xeon).", "Together these used 28 vCPU-hours."]}}